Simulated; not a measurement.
{"formula": "AcPuN2Br", "space_group": "P2_1/m", "property": "magnetic ground state among collinear orders", "method": {"name": "r²SCAN", "program": "dft", "known_error": "On compounds of Ce, Yb and the actinides in our tests, it told rightly whether a magnet has a net moment or is an antiferromagnet in 29 of 41, and gave moments to 30 of 43 that have no magnetic order."}, "notes": ["The moments are spins alone, and a site's is that within a sphere whose radius is about 0.4 of its atom's shortest bond.", "A label such as N1 counts that element's sites, in the structure's order.", "The values with spin–orbit coupling rest on a further run, with no atom moved and the spins started along c. All the others leave it out. A small change in an actinide's spin doesn't show that the coupling matters little.", "A partly filled 5f shell has several states in r²SCAN, and a calculation can end in one that is up to 0.1 eV per atom above the lowest, with another gap and another ranking of the magnetic orders.", "The moments on plutonium are the spins alone, without the orbital moment, which opposes the spin and is usually as large or larger. The real moments on plutonium, and their order, may be quite different, or they may vanish.", "r²SCAN puts the filled 5f levels of plutonium too high and the empty ones too low, so the real gap may be much wider than r²SCAN's, as it was by 1.5 to 2 eV in our tests of three dioxides.", "With spin–orbit coupling a gap in r²SCAN is usually too narrow, so it needn't be nearer the real one than the gap without."], "caution": "Some of these results are doubtful; see the notes after them.", "structure": {"cell": {"a": 7.606, "b": 4.279, "c": 8.014, "beta": 110.73}, "sites": [["Ac", "2e", 0.1717, 0.25, 0.4315], ["Pu", "2e", 0.1418, 0.25, 0.9297], ["N", "2e", 0.0002, 0.25, 0.6468], ["N", "2e", 0.9498, 0.25, 0.0817], ["Br", "2e", 0.5257, 0.25, 0.2624]], "relaxed_in": "r²SCAN", "starting_structure": "a calculated one from the Alexandria database"}, "values": {"magnetic_order": "antiferromagnetic", "kind_of_order_is_decided_in_this_method": false, "net_moment_μB_per_formula_unit": 0.0, "site_moments_μB": {"Pu": [3.52, -3.52], "N1": [0.1, -0.1], "N2": [0.23, -0.23]}, "with_spin_orbit": {"sizes_of_spin_moments_μB": {"Pu": 3.34, "N": {"from": 0.09, "to": 0.2}}}, "without_it_on_the_same_k_points": {"sizes_of_spin_moments_μB": {"Pu": 3.52, "N": {"from": 0.1, "to": 0.23}}}, "list_of_orders": [{"order": "the ground state's order (spins opposed in none of the Pu–Pu pairs at 3.50 Å, none at 4.28 Å, all at 5.58 Å and none at 6.79 Å)", "energy_meV_per_magnetic_atom": -0.6}, {"order": "spins opposed in none of the Pu–Pu pairs at 3.50 Å, none at 4.28 Å, all at 5.58 Å and all at 6.79 Å", "energy_meV_per_magnetic_atom": -0.6}, {"order": "parallel spins", "energy_meV_per_magnetic_atom": 0}, {"order": "spins opposed in none of the Pu–Pu pairs at 3.50 Å, none at 4.28 Å, none at 5.58 Å and all at 6.79 Å", "energy_meV_per_magnetic_atom": 0.5}, {"order": "spins opposed in half of the Pu–Pu pairs at 3.50 Å, all at 4.28 Å, half at 5.58 Å and half at 6.79 Å", "energy_meV_per_magnetic_atom": 77}]}, "ground_state": {"method": "r²SCAN", "program": "dft", "energy_above_hull_meV_per_atom": 9}, "notes_on_the_results": {"notes": ["By their coarse meshes of k-points, the list's energies can be several meV off.", "The magnetic order is undecided, since the lowest states are too close to rank with confidence. One of them has a net moment of 4.0 μB per formula unit, and the values are for another. Spins are parallel out to 4.28 Å, and opposed in all of the Pu–Pu pairs at 5.58 Å and in none at 6.79 Å. The spins form alternating (102) layers, 2.9 Å apart. The pairs that N bridges at over 140° are Pu–N–Pu at 4.28 Å (145°), all parallel.", "This is the lowest state found from ten collinear starts. The list's distances and energies, per Pu, are from rougher runs with fewer k-points, on the structure relaxed from parallel spins. With the full k-points, and relaxed only where that promised a gain, this state lies 0.6 meV per Pu below parallel spins. Relaxing this order promised next to no gain, so its structure is the one to which the parallel start relaxed. In the rougher runs, an opposed order at −0.6 meV per Pu has a gap in r²SCAN that is 0.06 eV wider than parallel spins'. The list leaves out further states, from +37 up."]}}